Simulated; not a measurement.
{"formula": "Y5PdAl4", "space_group": "P4/mmm", "property": "optical response and colour of a metal", "method": {"name": "r²SCAN", "program": "dft", "known_error": "In our tests on 21 metals, its reflectance near 633 nm missed the measured one by 4 percentage points in the median, but by 19 to 28 in copper, TiN and AuAl₂, and in an earlier test by 38 in VN."}, "notes": ["The spectrum is that of independent particles, without local fields or spin–orbit coupling. The free electrons' damping isn't calculated, but taken as 0.1 eV. The transitions between bands are smeared by 0.1 eV, and their lifetimes, which would smooth peaks and dips, are left out.", "A reflectance is a flat surface's at normal incidence, and the colour is that of its mirror reflection in daylight. They and ε are means over polarisations. The film is free-standing and has that mean ε, and the sunlight is AM1.5G. The sphere is far smaller than the wavelength, and a value for a range is a mean over photon energy.", "The lowest plasmon is taken as the first energy at which ε₁ rises through zero with an ε₂ under 2, or under 5 if that zero is sharp. The strongest peak of energy loss can lie far higher. Over 8 eV ε₁ often grazes zero, so the plasmon can be many eV wide, and another zero could have counted. Its energy hasn't been tested against measurement."], "structure": {"cell": {"a": 3.578, "c": 17.968}, "sites": [["Y", "1a", 0, 0, 0], ["Y", "2g", 0, 0, 0.2025], ["Y", "2g", 0, 0, 0.4059], ["Pd", "1d", 0.5, 0.5, 0.5], ["Al", "2h", 0.5, 0.5, 0.101], ["Al", "2h", 0.5, 0.5, 0.3035]], "relaxed_in": "r²SCAN", "starting_structure": "a calculated one from the Alexandria database"}, "values": {"unscreened_plasma_energy_of_free_electrons_eV": 3.17, "least_unscreened_plasma_energy_over_polarisations_eV": 2.16, "polarisation_of_plasmon_and_onset": "across c", "lowest_plasmon_eV": 13.09, "interband_onset_eV": null, "reflectance_percent": {"450 nm": 56, "550 nm": 59, "633 nm": 60, "650 nm": 60}, "permittivity_at_633_nm": {"ε1": -1.9, "ε2": 27}, "interband_ε2": {"0.5 eV": 27, "0.75 eV": 25, "1 eV": 35, "1.25 eV": 29, "1.5 eV": 32, "2 eV": 26, "3 eV": 14, "5 eV": 5.4}, "plasmonic_quality_−ε1/ε2_at_633_nm": 0.07, "colour_CIELAB": {"L*": 81, "a*": 0, "b*": 2, "C*": 2}, "sunlight_absorbed_by_an_opaque_piece_percent": 42, "daylight_through_a_10_nm_film_percent": 19, "width_of_hyperbolic_range_eV": 0.0, "absorption_of_a_small_sphere_in_water_um2_per_um3": {"400 to 700 nm": 14, "700 to 1350 nm": 3.9}, "mean_interband_ε2_from_800_to_2500_nm": 30}, "ground_state": {"method": "r²SCAN", "program": "dft", "energy_above_hull_meV_per_atom": 41, "magnetic_order": "none"}, "notes_on_the_results": {"notes": ["The free electrons' plasma energy is 3.17 eV (3.6 across c and 2.2 along c). The plasmon is given for light polarised across c, where the crystal conducts best. That polarisation's ε₁ first rises through zero at 0.64 eV, but with an ε₂ of 23 that is too damped to count as a plasmon. The lowest zero that is sharp, or has little loss, is the plasmon at 13.09 eV.", "Up to 8 eV, the mean ε₂ of the transitions between bands has a local peak of 35 at 1.0 eV. For light polarised across c, the ε₂ of the transitions between bands is already over 1 at 0.3 eV, the lowest energy that is looked at, so no onset is given. A clear window, in which it stays under 1 just above the plasmon, is looked for only where the plasmon lies under 5 eV.", "At 633 nm, depending on the polarisation, it reflects 59% across c and 61% along c, a contrast of 2 points.", "The absorption of a small sphere of it in water has no strong, clear peak between 0.5 and 5 eV, but rises to 98 μm² per μm³ by 5 eV. The sphere's plasmon needs ε₁ near −3.5 and a small ε₂.", "From 1.65 eV to 1.92 eV, ε₁ is negative for one polarisation and positive for another, and that is the widest of several such stretches. But to count as hyperbolic it has to be larger in size than ε₂ in both, and no such range is 0.05 eV wide. Within that stretch it comes nearest at 1.76 eV, where ε is 3.7 + 31i across c and −3.6 + 30i along c."]}, "run_times": {"this_property": ["r²SCAN single point with independent-particle optics (10 atoms, 288 k-points, 141 bands, k·p interpolation between the k-points): 72 s on 4 vCPUs (AMD EPYC)."]}}